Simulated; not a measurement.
{"formula": "KTlS3", "space_group": "Cmc2_1", "property": "relaxed structure and formation energy", "method": {"name": "r²SCAN+rVV10", "program": "our DFT code"}, "notes": ["A learned potential took the relaxation's first steps, and DFT finished it. No distortion of lower symmetry was looked for, except any that an order of spins or orbitals brings, so the crystal may be unstable against one.", "The values with spin–orbit coupling rest on a further run, with no atom moved. All the others leave it out. In our tests on six compounds, our DFT code and VASP differed by 0.01 eV per atom on average in the coupling's effect on the formation energy.", "The hull is built from a list of measured and predicted phases of these elements, in the same method. Most of those were relaxed by a learned potential and then loosely by DFT, which in a few left the potential's cell as it was.", "Without spin–orbit coupling, which lowers free atoms of Tl, Pb, Bi and Po, the cohesive energy is too high.", "A label such as S1 counts that element's sites, in the structure's order.", "The formation energy is relative to bcc K, hcp Tl and orthorhombic S₈.", "Without spin–orbit coupling, a narrow gap in r²SCAN+rVV10 of a compound of Sb, Te, Hg or Tl can be too wide as well as too narrow.", "With spin–orbit coupling a gap in r²SCAN+rVV10 is usually too narrow, so it needn't be nearer the real one than the gap without."], "values": {"formation_energy_eV_per_atom": -0.622, "energy_above_hull_meV_per_atom": 17, "cohesive_energy_eV_per_atom": 3.12, "band_gap_eV": 1.05, "gap_is_direct": false, "least_direct_gap_eV": 1.1, "density_g_per_cm3": 4.34, "volume_Å3_per_atom": 26.01, "magnetic_order": "none", "formation_energy_with_spin_orbit_eV_per_atom": -0.593, "band_gap_with_spin_orbit_eV": 0.88, "least_direct_gap_with_spin_orbit_eV": 0.91, "dimensions_of_bonding": 3, "is_polar": true, "nearest_neighbours_Å": {"S–S": 2.09, "K–S": 3.11, "Tl–S": 3.13}, "neighbours": {"K": "8 S at 3.11 to 3.40 Å and 1 Tl at 3.60 Å", "Tl": "7 S (2 at 3.13, 3 at 3.35 and 2 at 3.38 Å) and 1 K at 3.60 Å [1 more S at 3.79 Å]", "S1": "2 S at 2.09 Å (103° apart), 2 K at 3.11 and 3.40 Å and 1 Tl at 3.35 Å", "S2": "1 S at 2.09 Å, 3 Tl (1 at 3.13, 1 at 3.35 and 1 at 3.38 Å) and 3 K (1 at 3.18, 1 at 3.22 and 1 at 3.31 Å)"}, "shortest_distances_of_other_pairs_Å": {"Tl–Tl": 3.9}, "lowest_mixture_of_other_formulas": [{"formula": "KTlS2", "space_group": "I4/mcm", "share_of_atoms": 0.533, "formation_energy_eV_per_atom": -0.794, "structure_is_by_analogy": true}, {"formula": "K2S5", "space_group": "P2_12_12_1", "share_of_atoms": 0.233, "formation_energy_eV_per_atom": -0.723, "structure_is_from": "the Materials Project"}, {"formula": "Tl2S5", "space_group": "P2_12_12_1", "share_of_atoms": 0.233, "formation_energy_eV_per_atom": -0.2, "structure_is_from": "the Materials Project"}], "energy_above_that_mixture_meV_per_atom": 17}, "structure": {"cell": {"a": 7.192, "b": 10.03, "c": 7.211}, "sites": [["K", "4a", 0, 0.0971, 0], ["Tl", "4a", 0, 0.4261, 0.2006], ["S", "4a", 0, 0.2104, 0.5558], ["S", "8b", 0.2284, 0.167, 0.3864]], "relaxed_in": "r²SCAN+rVV10", "before_relaxation": {"source": "a calculated one, made by putting other elements into a structure from the Materials Project or the Crystallography Open Database and relaxing it with the learned potential PET-OMat", "space_group": "Cmc2_1", "cell": {"a": 7.313, "b": 10.309, "c": 7.517}, "sites": [["K", "4a", 0, 0.0973, 0], ["Tl", "4a", 0, 0.4179, 0.2042], ["S", "4a", 0, 0.2088, 0.5513], ["S", "8b", 0.2277, 0.166, 0.3927]]}}, "notes_on_the_results": {"notes": ["Through its 7 S, Tl shares edges with 2 Tl, and corners with 8 Tl. That count leaves out K.", "Another structure of this formula, one from Alexandria in space group P2_1, lies 48 meV per atom above the crystal.", "No moments survive from a start with parallel spins.", "The band gap is indirect, from a point near k = (0, 0.57, 0) to a point near k = (0, 0.42, 0). At their nearest, the two edges' k-points lie 0.09 Å⁻¹ apart. The least direct gap lies at a point near k = (0, 0.5, 0). Here k is in the reciprocal axes of the conventional cell."], "on_the_method": {"known_error": "On compounds with a large volume per atom in our tests, it missed measured formation enthalpies by 0.06 eV per atom and volumes by 1.7% on average. Its competing phases and elements may have used any of our builds. Put on one zero, their energies agreed within 0.13 meV per atom in nine of ten, but about one magnetic run in fifty ended in another state."}}, "run_times": {"relaxation_and_ground_state": ["The learned potential PET-MAD, first guess at the structure, which DFT may not use (10 atoms): 12 s on 4 vCPUs (AMD EPYC).", "Our DFT code, r²SCAN+rVV10 single point, 3 runs (10 atoms): from 6 s (36 k-points) to 10 s (36 k-points, spin-polarised) on 4 vCPUs (AMD EPYC), summing to 25 s.", "Our DFT code, r²SCAN+rVV10 relaxation (10 atoms, 36 k-points, 7 steps): 13 s on 4 vCPUs (AMD EPYC).", "Our DFT code, r²SCAN+rVV10 single point with band energies (10 atoms, 48 k-points, bands at 55 k-points): 11 s on 16 vCPUs (Intel Xeon).", "Our DFT code, r²SCAN+rVV10 single point with band energies, 4 runs (10 atoms, 48 k-points): from 7 s (bands at 15 k-points) to 9 s (bands at 25 k-points) on 4 vCPUs (AMD EPYC), summing to 31 s.", "Our DFT code, r²SCAN+rVV10+SOC single point with band energies, 2 runs (10 atoms, 36 k-points): 5 s (bands at 12 k-points) and 7 s (with a search for the band edges over many further k-points) on 16 vCPUs (AMD EPYC).", "Together these used 12 vCPU-minutes."]}}